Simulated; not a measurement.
{"formula": "BaCu2H4", "space_group": "Cc", "property": "orbital make-up of the electronic states", "method": {"name": "r²SCAN, with Löwdin's projections of the states", "program": "our DFT code", "known_error": "In our tests on 61 crystals, our DFT code and VASP agreed within 0.05 eV on a centre and 1 point on a share nine times in ten, but another choice of orbitals often changes a share by 10 to 60% of itself, and typically moves a centre by 0.1 eV, or by 0.3 for an early metal's d and 0.7 for a metal's p."}, "notes": ["Our DFT code projects the states on free atoms' orbitals, made orthogonal by Löwdin's method, and our own script averages over energy, so counts and shares are approximate.", "A shell's centre is the mean energy of the middle 80% of its filled states, over all its element's atoms, and its marks are the means around their 10% and 90% points. Its count includes its share of the bonds, so a formally empty shell has one too.", "Energies are from the valence-band top, and states are counted down to −12 eV, or −17 for Ba 5p. A shell may have gaps between its marks, so its centre is a mean and needn't be a level. Weight in a distant band can pull a mark far out, and the centre too.", "The shares of the highest filled and the lowest empty state are means over any states that are degenerate with them. Those within 0.3 eV can differ, since a flatter band nearby can outweigh that state.", "The rest of the states lies in shells that aren't named, such as most elements' outer s, or in no orbital, as between the atoms. Most metals' empty p shells aren't projected on, so their neighbours' counts and shares take in part of that weight.", "The empty d shell of Ba is projected on for the shares, and not for the counts.", "The d shell of Ba is wide enough to take in part of the neighbours' states, so its weight in the filled states can be too high.", "These states are calculated without spin–orbit coupling, which would split Ba 5p.", "The remaining notes are on the crystal's structure and ground state.", "The gap in r²SCAN is typically 20 to 30% too narrow, by our tests."], "structure": {"cell": {"a": 6.752, "b": 12.732, "c": 5.157, "beta": 126.46}, "sites": [["Ba", "4a", 0, 0.1375, 0], ["Cu", "4a", 0.0218, 0.4925, 0.0821], ["Cu", "4a", 0.3925, 0.169, 0.7926], ["H", "4a", 0.1378, 0.2502, 0.581], ["H", "4a", 0.2195, 0.4858, 0.9825], ["H", "4a", 0.2686, 0.0628, 0.8402], ["H", "4a", 0.4715, 0.1449, 0.548]], "relaxed_in": "r²SCAN", "starting_structure": "a calculated one from the Alexandria database"}, "values": {"filled_shells": {"Ba 5p": {"electrons_per_atom": 6.0, "centre_eV": -13.56, "lower_mark_eV": -13.9, "upper_mark_eV": -12.7}, "Cu 3d": {"electrons_per_atom": 9.8, "centre_eV": -2.47, "lower_mark_eV": -4.3, "upper_mark_eV": -1.4}, "H 1s": {"electrons_per_atom": 1.5, "centre_eV": -4.5, "lower_mark_eV": -6.8, "upper_mark_eV": -0.8}}, "shares_within_0.3_eV_of_the_valence_band_top_percent": {"Cu 3d": 47, "H 1s": 35, "Ba 5d": 11, "the rest": 6}, "shares_within_0.3_eV_of_the_conduction_band_bottom_percent": {"Ba 5d": 65, "Cu 3d": 5, "H 1s": 4, "the rest": 27}, "shares_of_the_highest_filled_state_percent": {"Cu 3d": 44, "H 1s": 41, "Ba 5d": 9, "the rest": 6}, "shares_of_the_lowest_empty_state_percent": {"Ba 5d": 77, "Cu 3d": 5, "H 1s": 2, "the rest": 16}}, "ground_state": {"method": "r²SCAN", "program": "our DFT code", "energy_above_hull_meV_per_atom": 48, "magnetic_order": "none"}, "notes_on_the_results": {"notes": ["The highest energy at which Ba 5p holds most of the states is −13.29 eV, and the next band begins 4.80 eV above that."]}, "run_times": {"this_property": ["Our DFT code, r²SCAN single point with density of states, 2 runs (14 atoms, 6×6×6 k-mesh, 12×12×12 k-mesh for the density of states): 78 to 83 s each on 16 vCPUs (Intel Xeon).", "Of these, the runs added for the analysis of the shells (methods run: r²SCAN) used 22 vCPU-minutes.", "Of these, the runs added for the analysis of the band edges (methods run: r²SCAN) used 21 vCPU-minutes.", "A calculation may also rest on runs that weren't added for it."]}}